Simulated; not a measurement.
{"formula": "Sc2S", "space_group": "Pnma", "property": "band gap", "method": {"name": "HSE06, without phonons or spin–orbit coupling", "program": "dft", "known_error": "In our tests HSE06 left no gap in two magnets that are measured to have one of about 1 eV or more."}, "notes": ["The calculation keeps the crystal's symmetry, so it could miss a gap that needs orbitals or charges to order, or atoms to pair."], "caution": "The crystal's structure or ground state is in some doubt; see the notes after the results.", "values": {"band_gap_eV": 0.0, "sizes_of_the_largest_moments_within_atomic_spheres_μB": {"Sc": 0.23}}, "structure": {"cell": {"a": 19.211, "b": 3.548, "c": 9.919}, "sites": [["Sc", "4c", 0.0169, 0.25, 0.1176], ["Sc", "4c", 0.1124, 0.25, 0.8417], ["Sc", "4c", 0.159, 0.25, 0.5449], ["Sc", "4c", 0.2579, 0.25, 0.2827], ["Sc", "4c", 0.349, 0.25, 0.5922], ["Sc", "4c", 0.4661, 0.25, 0.8838], ["S", "4c", 0.123, 0.25, 0.2906], ["S", "4c", 0.2404, 0.25, 0.9917], ["S", "4c", 0.4339, 0.25, 0.1429]], "relaxed_in": "r²SCAN", "starting_structure": "a guess, made by putting other elements into another crystal's structure, and relaxing or resizing it with learned potentials"}, "ground_state": {"method": "r²SCAN", "program": "dft", "energy_above_hull_meV_per_atom": 81, "band_gap_eV": 0.0, "magnetic_order": "ferromagnetic", "kind_of_order_is_decided_in_this_method": false}, "notes_on_the_results": {"notes": ["Neither spin has a gap at the Fermi level in HSE06.", "The remaining notes are on the crystal's structure and ground state.", "Another structure of this formula, one from OQMD in space group P4/nmm, lies 61 meV per atom below the crystal.", "The magnetic order is undecided, since the lowest states are too close to rank with confidence. DFT often gives a metal weak moments that the real one lacks, so this one's may not be real."]}, "run_times": {"this_property": ["HSE06 single point with band energies (36 atoms, 18 k-points, bands at 7 k-points, spin-polarised): 2.4 min on 32 vCPUs (AMD EPYC)."]}}